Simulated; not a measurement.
{"subject": "Diffusion of Ge in place of Si, with one Si vacancy, along the (011) twin boundary of TiSi2 (C54)", "series": ["Vacancies, alone or with a guest, diffusing along the (011) twin boundary of TiSi2 (C54), in which the moving element changes", "Diffusion of Ge in place of Si, with one Si vacancy, along grain boundaries of TiSi2 (C54), in which the boundary changes"], "method": "Plane-wave PAW r²SCAN, at a cutoff of 360 eV, with no spin–orbit coupling, zero-point energy, tunnelling or entropy. The periodic cell has 192 sites and one defect, 11.2 Å from its images. Its size is fixed, as are the atoms at its second boundary, 12.0 Å away. The perfect crystal's cell has 96 sites, and meshes that are about as dense. A learned potential proposed the defect's forms and the hops between them, some of several atoms at once, within about 4.5 Å of the boundary. An optimiser of ours then relaxed on r²SCAN's forces the forms that might be lowest, and the forms and saddles of the lowest routes, aiming at 0.03 eV/Å, on 4 k-points and with a Gaussian smearing of 0.25 eV. Those runs had no spin. It passed by those of the host's hops that the potential, corrected by the case's DFT results, put about 0.3 eV or more under their route's top. Hops in which atoms pass from site to site in a ring round the cell, or that take an antisite about half its width from the rest of the defect, were left out. Each relaxed hop was traced from end to end, in steps that move no atom by more than about 1 Å, so a short one may have no points but its ends and its top. No frequencies were calculated. Each energy is a single point on 22 k-points, with a search for lower electronic states, extrapolated from a smearing of 0.15 eV. There the program solves a few k-points and interpolates to the rest, and the search's trials take a coarser mesh. The other methods are such single points on r²SCAN's deciding structures, on 22 k-points, scaled to their own volume of TiSi2: PBEsol (330 eV, lengths × 0.996) and RPBE (330 eV, lengths × 1.0114). Lengths, charges and moments are r²SCAN's. A route is a chain of hops that carries Ge on without end, at least partly along the named direction, and its migration barrier is its highest point over that defect's lowest form. A guest and its vacancy or extra atom travel together, within about half the cell's width, so routes on which they part are left out. Of the host's atoms only Si was sent from site to site, so forms and routes with antisites weren't sought, though any that turned up count. They could raise or lower the barrier. Each migration barrier counts from the lowest state in its own cell, so where the boundary binds the mover it can have a higher one than the crystal and still carry more.", "known_errors": "In random cases without a gap, a second search, twice as hard and on another potential, changed the easiest direction's value by 0.03 eV on average (2% of the mean value), and by over 0.1 eV in 4 of 32, and the other direction's by 0.02 eV on average (1% of the mean value), and by over 0.1 eV in 3 of 32. In tests, mostly of metals' grain boundaries, a new search in a cell of about twice the area changed the easiest direction's value by 0.15 eV on average (8% of the mean value), and by over 0.1 eV in 7 of 12, and the other direction's by 0.13 eV on average (6% of the mean value), and by over 0.1 eV in 3 of 11. One ordered boundary or interface at 0 K isn't a real one, which is more disordered and has many routes. ", "lab_check": "Too few measurements could be compared to pass or fail our migration barriers in conducting compounds. The mean error of r²SCAN was 1.56 eV for 3 loosely measured activation energies of guests in films of TiN (205% of their size, with all of ours too high). Such measurements disagree widely, and a film may have open gaps between its grains.", "clean_boundary": {"method": "r²SCAN", "crystal": "C54", "disorientation_deg": 88.03, "energy_J_m2": 0.273, "excess_volume_A": 0.12, "work_of_separation_J_m2": 3.71, "roomiest_hole_radius_A": 2.19, "roomiest_hole_radius_in_the_bulk_A": 1.74, "repeat_in_coincidence_cells": 1, "found_by": "A search of 1,394 trials on interatomic potentials, ranked by the learned PET-MAD, varied the grains' slide, the boundary's number of atoms and its repeat, at the crystal's composition. r²SCAN relaxed the lowest candidates, and this is the lowest of those that ended soundly, or the simplest that ties with it."}, "in_the_perfect_crystal": [{"defect": "Ge in place of Si, with one Si vacancy", "searched": {"PET-MAD": {"starts": 48, "forms": 21, "paths": 66}, "r²SCAN": {"forms": 8, "paths": 6}}, "forms": [{"form": "A", "Ge": {"neighbours_A": {"Ti": [2.56, 2.59, 2.7, 2.78, 2.81], "Si": [2.57, 2.67, 2.76, 2.84, 3.12, 3.13, 3.21, 3.24]}, "next_atom_beyond_those_A": 4.17, "Voronoi_volume_A3": 15.9, "from_the_nearest_Si_site_A": 0.05, "Bader_charge_e": -0.67}, "emptiest_Si_site_before_it_was_emptied": {"neighbours_A": {"Si": [2.52, 2.52, 2.67, 2.79, 2.79, 3.19, 3.19, 3.19, 3.19], "Ti": [2.55, 2.55, 2.74, 2.74, 2.78]}, "next_atom_beyond_those_A": 4.18, "Voronoi_volume_A3": 13.9}, "nearest_atom_to_that_site_now_A": 2.47, "Ge_to_that_A": 2.47, "over_the_lowest_form_eV": {"r²SCAN": 0.0}}, {"form": "B", "Ge": {"neighbours_A": {"Si": [2.51, 2.63, 2.79, 2.87, 3.09, 3.2, 3.23, 3.27], "Ti": [2.53, 2.58, 2.72, 2.73, 2.87]}, "next_atom_beyond_those_A": 4.1, "Voronoi_volume_A3": 15.5, "from_the_nearest_Si_site_A": 0.14, "Bader_charge_e": -0.77}, "emptiest_Si_site_before_it_was_emptied": {"neighbours_A": {"Si": [2.52, 2.52, 2.67, 2.79, 2.79, 3.19, 3.19, 3.19, 3.19], "Ti": [2.55, 2.55, 2.74, 2.74, 2.78]}, "next_atom_beyond_those_A": 4.18, "Voronoi_volume_A3": 13.9}, "nearest_atom_to_that_site_now_A": 2.53, "Ge_to_that_A": 2.65, "over_the_lowest_form_eV": {"r²SCAN": 0.03}}, {"form": "C", "Ge": {"neighbours_A": {"Si": [2.52, 2.52, 2.87, 2.88, 3.15, 3.15, 3.26, 3.26], "Ti": [2.59, 2.6, 2.71, 2.71, 2.9]}, "next_atom_beyond_those_A": 4.05, "Voronoi_volume_A3": 15.9, "from_the_nearest_Si_site_A": 0.13, "Bader_charge_e": -0.67}, "emptiest_Si_site_before_it_was_emptied": {"neighbours_A": {"Si": [2.52, 2.52, 2.67, 2.79, 2.79, 3.19, 3.19, 3.19, 3.19], "Ti": [2.55, 2.55, 2.74, 2.74, 2.78]}, "next_atom_beyond_those_A": 4.18, "Voronoi_volume_A3": 13.9}, "nearest_atom_to_that_site_now_A": 2.53, "Ge_to_that_A": 2.55, "over_the_lowest_form_eV": {"r²SCAN": 0.06}}, {"form": "D", "Ge": {"neighbours_A": {"Ti": [2.55, 2.55, 2.75, 2.76, 2.77], "Si": [2.58, 2.58, 2.74, 2.81, 2.81, 3.18, 3.18, 3.21, 3.21]}, "next_atom_beyond_those_A": 4.21, "Voronoi_volume_A3": 14.3, "from_the_nearest_Si_site_A": 0.02, "Bader_charge_e": -0.66}, "emptiest_Si_site_before_it_was_emptied": {"neighbours_A": {"Si": [2.52, 2.52, 2.67, 2.79, 2.79, 3.19, 3.19, 3.19, 3.19], "Ti": [2.55, 2.55, 2.74, 2.74, 2.78]}, "next_atom_beyond_those_A": 4.18, "Voronoi_volume_A3": 13.9}, "nearest_atom_to_that_site_now_A": 2.53, "Ge_to_that_A": 5.49, "over_the_lowest_form_eV": {"r²SCAN": 0.13}}, {"form": "E", "Ge": {"neighbours_A": {"Ti": [2.56, 2.56, 2.74, 2.76, 2.79], "Si": [2.57, 2.57, 2.76, 2.82, 2.83, 3.18, 3.18, 3.18, 3.23]}, "next_atom_beyond_those_A": 4.19, "Voronoi_volume_A3": 14.4, "from_the_nearest_Si_site_A": 0.01, "Bader_charge_e": -0.65}, "emptiest_Si_site_before_it_was_emptied": {"neighbours_A": {"Si": [2.52, 2.52, 2.67, 2.79, 2.79, 3.19, 3.19, 3.19, 3.19], "Ti": [2.55, 2.55, 2.74, 2.74, 2.78]}, "next_atom_beyond_those_A": 4.18, "Voronoi_volume_A3": 13.9}, "nearest_atom_to_that_site_now_A": 2.52, "Ge_to_that_A": 4.76, "over_the_lowest_form_eV": {"r²SCAN": 0.13}}], "main_hops": [{"hop": 1, "between_forms": ["B", "B"], "atoms_that_move_A": [["Ge", 2.51]], "Ge_at_the_top": {"neighbours_A": {"Si": [2.37, 2.38], "Ti": [2.52, 2.53, 2.53, 2.92, 2.94]}, "next_atom_beyond_those_A": 3.59, "Voronoi_volume_A3": 17.3, "Bader_charge_e": -0.93}, "top_over_its_two_ends_eV": {"r²SCAN": [0.33, 0.33]}, "top_over_the_lowest_form_eV": {"r²SCAN": 0.36}}, {"hop": 2, "between_forms": ["B", "one that isn't listed"], "atoms_that_move_A": [["Si", 2.62]], "Si_at_the_top": {"neighbours_A": {"Si": [2.3, 2.44], "Ti": [2.51, 2.52, 2.56, 2.68]}, "next_atom_beyond_those_A": 3.25, "Voronoi_volume_A3": 16.7, "Bader_charge_e": -0.75}, "top_over_the_lowest_form_eV": {"r²SCAN": 0.41}}, {"hop": 3, "between_forms": ["one that isn't listed", "D"], "atoms_that_move_A": [["Si", 2.56]], "Si_at_the_top": {"neighbours_A": {"Ti": [2.47, 2.47], "Si": [2.53, 2.54, 2.59, 2.59]}, "next_atom_beyond_those_A": 3.09, "Voronoi_volume_A3": 16.7, "Bader_charge_e": -0.59}, "top_over_the_lowest_form_eV": {"r²SCAN": 0.43}}, {"hop": 4, "between_forms": ["C", "E"], "atoms_that_move_A": [["Si", 2.61]], "Si_at_the_top": {"neighbours_A": {"Si": [2.3, 2.41], "Ti": [2.5, 2.52, 2.56, 2.7]}, "next_atom_beyond_those_A": 3.18, "Voronoi_volume_A3": 16.7, "Bader_charge_e": -0.76}, "top_over_its_two_ends_eV": {"r²SCAN": [0.38, 0.31]}, "top_over_the_lowest_form_eV": {"r²SCAN": 0.44}}, {"hop": 5, "between_forms": ["D", "E"], "atoms_that_move_A": [["Si", 2.64]], "Si_at_the_top": {"neighbours_A": {"Si": [2.3, 2.39], "Ti": [2.5, 2.52, 2.54, 2.73]}, "next_atom_beyond_those_A": 3.12, "Voronoi_volume_A3": 16.7, "Bader_charge_e": -0.74}, "top_over_its_two_ends_eV": {"r²SCAN": [0.4, 0.4]}, "top_over_the_lowest_form_eV": {"r²SCAN": 0.53}}], "lowest_route_in_any_direction": {"hops_in_a_repeat": 11, "repeat_A": 4.75, "highest_hop": 5, "migration_barrier_eV": {"r²SCAN": 0.53, "PBEsol": 0.63, "RPBE": 0.55}}}], "at_the_boundary": [{"defect": "Ge in place of Si, with one Si vacancy", "searched": {"PET-MAD": {"starts": 102, "forms": 90, "paths": 271}, "r²SCAN": {"forms": 31, "paths": 28, "further_tops_looked_at": 13}}, "forms": [{"form": "A", "Ge": {"height_A": 0.91, "neighbours_A": {"Si": [2.53, 2.81, 2.82, 3.17, 3.24, 3.28], "Ti": [2.58, 2.61, 2.73, 2.77, 2.87]}, "next_atom_beyond_those_A": 3.72, "Voronoi_volume_A3": 18.0, "from_the_nearest_Si_site_A": 0.25, "Bader_charge_e": -0.67}, "emptiest_Si_site_before_it_was_emptied": {"height_A": 1.15, "neighbours_A": {"Si": [2.31, 2.47, 2.7, 2.71], "Ti": [2.48, 2.59, 2.66, 2.79, 2.84]}, "next_atom_beyond_those_A": 3.07, "Voronoi_volume_A3": 14.1}, "nearest_atom_to_that_site_now_A": 2.07, "Ge_to_that_A": 2.07, "over_the_lowest_form_eV": {"r²SCAN": 0.0}}, {"form": "B", "Ge": {"height_A": 1.98, "neighbours_A": {"Ti": [2.6, 2.61, 2.73, 2.78, 2.8], "Si": [2.6, 2.68, 2.69, 2.76, 3.14, 3.23, 3.26]}, "next_atom_beyond_those_A": 3.76, "Voronoi_volume_A3": 16.2, "from_the_nearest_Si_site_A": 0.05, "Bader_charge_e": -0.69}, "emptiest_Si_site_before_it_was_emptied": {"height_A": 1.15, "neighbours_A": {"Si": [2.31, 2.47, 2.7, 2.71], "Ti": [2.48, 2.59, 2.66, 2.79, 2.84]}, "next_atom_beyond_those_A": 3.07, "Voronoi_volume_A3": 14.1}, "nearest_atom_to_that_site_now_A": 2.2, "Ge_to_that_A": 2.42, "over_the_lowest_form_eV": {"r²SCAN": 0.14}}, {"form": "C", "Ge": {"height_A": 1.93, "neighbours_A": {"Si": [2.56, 2.56, 2.81, 2.82, 3.14, 3.2], "Ti": [2.57, 2.63, 2.7, 2.75, 2.89]}, "next_atom_beyond_those_A": 3.35, "Voronoi_volume_A3": 15.9, "from_the_nearest_Si_site_A": 0.13, "Bader_charge_e": -0.77}, "emptiest_Si_site_before_it_was_emptied": {"height_A": 1.15, "neighbours_A": {"Si": [2.31, 2.47, 2.7, 2.71], "Ti": [2.48, 2.59, 2.66, 2.79, 2.84]}, "next_atom_beyond_those_A": 3.07, "Voronoi_volume_A3": 14.1}, "nearest_atom_to_that_site_now_A": 2.2, "Ge_to_that_A": 2.58, "over_the_lowest_form_eV": {"r²SCAN": 0.14}}, {"form": "D", "Ge": {"height_A": 1.96, "neighbours_A": {"Si": [2.53, 2.64, 2.75, 2.76, 2.77, 3.21, 3.24, 3.28], "Ti": [2.58, 2.59, 2.75, 2.78, 2.79]}, "next_atom_beyond_those_A": 3.87, "Voronoi_volume_A3": 14.7, "from_the_nearest_Si_site_A": 0.04, "Bader_charge_e": -0.7}, "emptiest_Si_site_before_it_was_emptied": {"height_A": 1.15, "neighbours_A": {"Si": [2.31, 2.47, 2.7, 2.71], "Ti": [2.48, 2.59, 2.66, 2.79, 2.84]}, "next_atom_beyond_those_A": 3.07, "Voronoi_volume_A3": 14.1}, "nearest_atom_to_that_site_now_A": 2.2, "Ge_to_that_A": 5.4, "over_the_lowest_form_eV": {"r²SCAN": 0.28}}, {"form": "E", "Ge": {"height_A": 1.12, "neighbours_A": {"Si": [2.34, 2.53, 2.76, 2.77], "Ti": [2.5, 2.62, 2.69, 2.79, 2.87]}, "next_atom_beyond_those_A": 3.12, "Voronoi_volume_A3": 14.7, "from_the_nearest_Si_site_A": 0.05, "Bader_charge_e": -0.77}, "emptiest_Si_site_before_it_was_emptied": {"height_A": 1.15, "neighbours_A": {"Si": [2.31, 2.47, 2.7, 2.71], "Ti": [2.48, 2.59, 2.66, 2.79, 2.84]}, "next_atom_beyond_those_A": 3.07, "Voronoi_volume_A3": 14.1}, "nearest_atom_to_that_site_now_A": 2.2, "Ge_to_that_A": 5.26, "over_the_lowest_form_eV": {"r²SCAN": 0.35}}, {"form": "F", "Ge": {"height_A": 1.17, "neighbours_A": {"Si": [2.36, 2.64, 2.88, 2.99], "Ti": [2.5, 2.69, 2.75, 2.76, 2.89]}, "next_atom_beyond_those_A": 3.08, "Voronoi_volume_A3": 16.9, "from_the_nearest_Si_site_A": 0.19, "Bader_charge_e": -0.73}, "emptiest_Si_site_before_it_was_emptied": {"height_A": 1.99, "neighbours_A": {"Si": [2.47, 2.57, 2.7, 2.71, 2.72, 3.2, 3.2, 3.25], "Ti": [2.57, 2.58, 2.75, 2.76, 2.77]}, "next_atom_beyond_those_A": 3.91, "Voronoi_volume_A3": 14.1}, "nearest_atom_to_that_site_now_A": 2.29, "Ge_to_that_A": 2.29, "over_the_lowest_form_eV": {"r²SCAN": 0.53}}, {"form": "G", "Ge": {"height_A": 1.21, "neighbours_A": {"Si": [2.4, 2.45, 2.88, 2.96], "Ti": [2.57, 2.57, 2.63, 2.76, 2.98]}, "next_atom_beyond_those_A": 3.26, "Voronoi_volume_A3": 16.1, "from_the_nearest_Si_site_A": 0.21, "Bader_charge_e": -0.83}, "emptiest_Si_site_before_it_was_emptied": {"height_A": 1.99, "neighbours_A": {"Si": [2.47, 2.57, 2.7, 2.71, 2.72, 3.2, 3.2, 3.25], "Ti": [2.57, 2.58, 2.75, 2.76, 2.77]}, "next_atom_beyond_those_A": 3.91, "Voronoi_volume_A3": 14.1}, "nearest_atom_to_that_site_now_A": 2.43, "Ge_to_that_A": 2.49, "over_the_lowest_form_eV": {"r²SCAN": 0.58}}, {"form": "H", "Ge": {"height_A": 1.95, "neighbours_A": {"Si": [2.52, 2.65, 2.75, 2.79, 2.85, 3.21, 3.23, 3.28], "Ti": [2.58, 2.59, 2.74, 2.76, 2.81]}, "next_atom_beyond_those_A": 3.87, "Voronoi_volume_A3": 14.8, "from_the_nearest_Si_site_A": 0.05, "Bader_charge_e": -0.73}, "emptiest_Si_site_before_it_was_emptied": {"height_A": 1.99, "neighbours_A": {"Si": [2.47, 2.57, 2.7, 2.71, 2.72, 3.2, 3.2, 3.25], "Ti": [2.57, 2.58, 2.75, 2.76, 2.77]}, "next_atom_beyond_those_A": 3.91, "Voronoi_volume_A3": 14.1}, "nearest_atom_to_that_site_now_A": 2.45, "Ge_to_that_A": 4.75, "over_the_lowest_form_eV": {"r²SCAN": 0.6}}, {"form": "I", "Ge": {"height_A": 1.13, "neighbours_A": {"Si": [2.34, 2.52, 2.74, 2.75], "Ti": [2.5, 2.62, 2.69, 2.78, 2.85]}, "next_atom_beyond_those_A": 3.1, "Voronoi_volume_A3": 14.5, "from_the_nearest_Si_site_A": 0.03, "Bader_charge_e": -0.78}, "emptiest_Si_site_before_it_was_emptied": {"height_A": 1.99, "neighbours_A": {"Si": [2.47, 2.57, 2.7, 2.71, 2.72, 3.2, 3.2, 3.25], "Ti": [2.57, 2.58, 2.75, 2.76, 2.77]}, "next_atom_beyond_those_A": 3.91, "Voronoi_volume_A3": 14.1}, "nearest_atom_to_that_site_now_A": 2.43, "Ge_to_that_A": 4.04, "over_the_lowest_form_eV": {"r²SCAN": 0.72}}], "main_hops": [{"hop": 1, "between_forms": ["F", "B"], "atoms_that_move_A": [["Ge", 2.24]], "Ge_at_the_top": {"height_A": 1.33, "neighbours_A": {"Ti": [2.49, 2.5, 3.1], "Si": [2.55, 2.69, 2.85, 2.86]}, "next_atom_beyond_those_A": 3.13, "Voronoi_volume_A3": 18.0, "Bader_charge_e": -0.48}, "top_over_its_two_ends_eV": {"r²SCAN": [0.18, 0.56]}, "top_over_the_lowest_form_eV": {"r²SCAN": 0.7}}, {"hop": 2, "between_forms": ["C", "G"], "atoms_that_move_A": [["Ge", 2.36]], "Ge_at_the_top": {"height_A": 1.65, "neighbours_A": {"Si": [2.36, 2.49, 2.88], "Ti": [2.51, 2.55, 2.58, 2.78]}, "next_atom_beyond_those_A": 3.19, "Voronoi_volume_A3": 16.9, "Bader_charge_e": -0.84}, "top_over_its_two_ends_eV": {"r²SCAN": [0.63, 0.19]}, "top_over_the_lowest_form_eV": {"r²SCAN": 0.77}}, {"hop": 3, "between_forms": ["E", "I"], "atoms_that_move_A": [["Si", 2.46]], "Si_at_the_top": {"height_A": 1.66, "neighbours_A": {"Si": [2.31, 2.44, 2.84], "Ti": [2.49, 2.55, 2.57, 2.72]}, "next_atom_beyond_those_A": 3.2, "Voronoi_volume_A3": 16.4, "Bader_charge_e": -0.71}, "top_over_its_two_ends_eV": {"r²SCAN": [0.63, 0.26]}, "top_over_the_lowest_form_eV": {"r²SCAN": 0.98}}, {"hop": 4, "between_forms": ["one that isn't listed", "E"], "atoms_that_move_A": [["Si", 2.5], ["Si", 1.56]], "Si_at_the_top": {"height_A": 1.9, "neighbours_A": {"Si": [2.33, 2.5, 2.66], "Ti": [2.52, 2.54, 2.56, 2.67]}, "next_atom_beyond_those_A": 3.21, "Voronoi_volume_A3": 15.6, "Bader_charge_e": -0.69}, "top_over_the_lowest_form_eV": {"r²SCAN": 0.99}}, {"hop": 5, "between_forms": ["D", "H"], "atoms_that_move_A": [["Si", 2.47]], "Si_at_the_top": {"height_A": 1.33, "neighbours_A": {"Si": [2.46, 2.67, 2.82, 2.89], "Ti": [2.47, 2.48, 3.02]}, "next_atom_beyond_those_A": 3.12, "Voronoi_volume_A3": 17.5, "Bader_charge_e": -0.47}, "top_over_its_two_ends_eV": {"r²SCAN": [0.75, 0.43]}, "top_over_the_lowest_form_eV": {"r²SCAN": 1.03}}], "lowest_route_along_[100]": {"hops_in_a_repeat": 18, "repeat_A": {"[100]": 4.78, "[01-1]": 0.0}, "highest_hop": 3, "migration_barrier_eV": {"r²SCAN": 0.98, "PBEsol": 1.01, "RPBE": 0.97}}, "lowest_route_along_[01-1]": {"hops_in_a_repeat": 32, "repeat_A": {"[100]": 0.0, "[01-1]": 5.92}, "highest_hop": 5, "migration_barrier_eV": {"r²SCAN": 1.03, "PBEsol": 0.96, "RPBE": 0.93}}}], "result": {"in the perfect crystal": {"migration_barrier_eV": {"r²SCAN": 0.53, "PBEsol": 0.63, "RPBE": 0.55}}, "along [100]": {"migration_barrier_eV": {"r²SCAN": 0.98, "PBEsol": 1.01, "RPBE": 0.97}}, "along [01-1]": {"migration_barrier_eV": {"r²SCAN": 1.03, "PBEsol": 0.96, "RPBE": 0.93}}, "segregation_energy_eV_negative_if_bound": {"r²SCAN": -0.52, "PBEsol": -0.56, "RPBE": -0.52}, "easiest_top_over_the_lowest_state_in_the_perfect_crystal_eV": {"r²SCAN": 0.47, "PBEsol": 0.39, "RPBE": 0.41}, "easiest_direction_less_the_perfect_crystal_eV": {"r²SCAN": 0.46, "PBEsol": 0.33, "RPBE": 0.38}, "agreement": "The methods agree on the sign. In r²SCAN, PBEsol and RPBE the migration barrier is higher along the boundary. They span 0.13 eV, or 28% of the largest.", "with_the_segregation_energy_counted": {"about": "That difference plus the segregation energy is the change in the activation energy of the flux that this defect carries, while it's dilute and in equilibrium with the perfect crystal. A strongly bound one soon fills its sites, and then gains less. Another defect may carry more.", "easiest_direction_less_the_perfect_crystal_eV": {"r²SCAN": -0.06, "PBEsol": -0.24, "RPBE": -0.14}, "agreement": "The methods agree on the sign. In r²SCAN, PBEsol and RPBE that flux has a lower activation energy along the boundary. They span 0.18 eV, or 75% of the largest."}, "log10_rates": {"about": "The common logarithm of (kT/h) exp(−E/kT), per second, with that migration barrier as E. The prefactor is assumed, and entropies and correlation are left out, so it may be off by a few powers of ten. It's for a defect that is already there.", "at_100_C": {"easiest direction": {"r²SCAN": -0.3, "PBEsol": -0.1, "RPBE": 0.3, "spread": 0.6}, "perfect crystal": {"r²SCAN": 5.7, "PBEsol": 4.4, "RPBE": 5.5, "spread": 1.3}}, "at_400_C": {"easiest direction": {"r²SCAN": 5.8, "PBEsol": 6.0, "RPBE": 6.2, "spread": 0.4}, "perfect crystal": {"r²SCAN": 9.2, "PBEsol": 8.4, "RPBE": 9.0, "spread": 0.8}}}}, "structures": {"of": "Ge in place of Si, with one Si vacancy, at the boundary, relaxed in r²SCAN", "cell_A": [[9.5577, 5.9227, 0.0], [-9.5577, 5.9227, 0.0], [0.0, 0.0, 23.9105]], "boundary_at_z_A": 11.96, "symbols": "Ti Ti Ti Ti Ti Ti Ti Ti Si Si Si Si Si Si Si Si Si Si Si Si Si Si Si Si Si Si Si Si Si Si Si Si Si Si Si Si Si Si Si Si Ti Ti Ti Ti Ti Ti Ti Ti Ti Ti Ti Ti Ti Ti Ti Ti Ti Ti Ti Ti Ti Ti Ti Ti Ti Ti Ti Ti Ti Ti Ti Ti Ti Ti Ti Ti Ti Ti Ti Ti Ti Ti Ti Ti Ti Ti Ti Ti Ti Ti Ti Ti Ti Ti Ti Ti Si Si Si Si Si Si Si Si Si Si Si Si Si Si Si Si Si Si Si Si Si Si Si Si Si Si Si Si Si Si Si Si Si Si Si Si Si Si Si Si Si Si Si Si Si Si Si Si Si Si Si Si Si Si Si Si Si Si Si Si Si Si Si Si Si Si Si Si Si Si Si Si Si Si Si Si Si Si Si Si Si Si Si Si Si Si Si Si Si Si Si Si Si Si Ge", "lowest_form_A": [[-4.14, 10.6, 0.0], [-0.64, 7.63, 0.0], [0.64, 4.67, 0.0], [4.14, 1.71, 0.0], [0.64, 10.6, 0.0], [4.14, 7.63, 0.0], [5.42, 10.6, 0.0], [8.92, 7.63, 0.0], [-1.78, 11.53, 1.15], [-3.0, 8.57, 1.15], [-0.6, 9.53, 1.99], [-4.18, 6.57, 1.99], [-0.6, 9.53, 21.92], [-4.18, 6.57, 21.92], [-3.0, 8.57, 22.76], [-1.78, 11.53, 22.76], [3.0, 5.61, 1.15], [1.78, 2.65, 1.15], [4.18, 3.61, 1.99], [0.6, 0.65, 1.99], [4.18, 3.61, 21.92], [0.6, 0.65, 21.92], [1.78, 2.65, 22.76], [3.0, 5.61, 22.76], [3.0, 11.53, 1.15], [1.78, 8.57, 1.15], [4.18, 9.53, 1.99], [0.6, 6.57, 1.99], [4.18, 9.53, 21.92], [0.6, 6.57, 21.92], [1.78, 8.57, 22.76], [3.0, 11.53, 22.76], [7.78, 11.53, 1.15], [6.56, 8.57, 1.15], [8.95, 9.53, 1.99], [5.38, 6.57, 1.99], [8.95, 9.53, 21.92], [5.38, 6.57, 21.92], [6.56, 8.57, 22.76], [7.78, 11.53, 22.76], [-1.78, 7.5, 3.03], [-3.0, 10.46, 3.03], [-0.6, 7.4, 5.98], [-4.18, 10.36, 5.98], [-2.99, 10.26, 8.96], [-1.78, 7.3, 8.92], [-0.63, 7.12, 11.94], [-4.2, 10.15, 11.96], [-2.98, 10.26, 14.95], [-1.78, 7.28, 15.01], [-4.18, 10.36, 17.93], [-0.6, 7.4, 17.93], [-1.78, 7.5, 20.88], [-3.0, 10.46, 20.88], [3.0, 1.57, 3.03], [1.78, 4.54, 3.03], [4.18, 1.48, 5.98], [0.6, 4.44, 5.98], [1.78, 4.34, 8.92], [2.99, 1.38, 8.93], [4.13, 1.24, 11.96], [0.63, 4.21, 11.96], [1.78, 4.34, 14.99], [3.02, 1.39, 14.98], [0.6, 4.44, 17.93], [4.18, 1.47, 17.94], [3.0, 1.57, 20.88], [1.78, 4.54, 20.88], [3.0, 7.5, 3.03], [1.78, 10.46, 3.03], [4.18, 7.4, 5.98], [0.59, 10.36, 5.98], [1.78, 10.26, 8.94], [3.0, 7.31, 8.93], [4.15, 7.16, 11.96], [0.66, 10.13, 11.97], [1.78, 10.26, 14.98], [2.99, 7.32, 14.98], [0.58, 10.36, 17.91], [4.18, 7.4, 17.93], [3.0, 7.5, 20.88], [1.78, 10.46, 20.88], [7.78, 7.5, 3.03], [6.56, 10.46, 3.03], [8.96, 7.4, 5.98], [5.37, 10.36, 5.98], [6.56, 10.27, 8.93], [7.78, 7.3, 8.93], [8.92, 7.16, 11.96], [5.42, 10.13, 11.96], [6.56, 10.26, 14.99], [7.78, 7.33, 14.99], [5.37, 10.36, 17.94], [8.97, 7.4, 17.94], [7.78, 7.5, 20.88], [6.56, 10.46, 20.88], [-4.19, 8.43, 3.98], [-0.59, 11.39, 3.98], [-1.79, 9.44, 5.03], [-2.99, 6.48, 5.02], [-1.79, 11.28, 6.94], [-2.99, 8.33, 6.94], [-4.19, 6.37, 7.98], [-0.59, 9.34, 8.0], [-4.18, 8.23, 9.97], [-0.59, 11.19, 9.95], [-3.01, 6.24, 10.8], [-2.98, 6.22, 13.11], [-4.1, 8.24, 13.9], [-0.59, 11.2, 13.99], [-0.62, 9.36, 15.85], [-4.19, 6.37, 15.93], [-2.99, 8.32, 16.98], [-1.8, 11.29, 16.98], [-2.99, 6.48, 18.89], [-1.79, 9.44, 18.88], [-0.59, 11.39, 19.93], [-4.19, 8.43, 19.93], [0.59, 2.51, 3.98], [4.19, 5.47, 3.98], [2.99, 3.52, 5.02], [1.79, 0.56, 5.02], [2.99, 5.36, 6.93], [1.79, 2.4, 6.93], [0.59, 0.45, 7.98], [4.19, 3.41, 7.98], [0.6, 2.31, 9.96], [4.17, 5.26, 9.96], [2.98, 3.27, 10.81], [1.78, 0.31, 10.81], [1.78, 0.31, 13.12], [3.01, 3.28, 13.12], [0.6, 2.32, 13.95], [4.16, 5.28, 13.96], [4.22, 3.41, 15.92], [0.58, 0.45, 15.92], [1.8, 2.4, 16.98], [3.0, 5.36, 16.98], [1.78, 0.56, 18.88], [2.99, 3.52, 18.89], [4.19, 5.47, 19.93], [0.59, 2.51, 19.93], [0.59, 8.43, 3.98], [4.19, 11.39, 3.98], [2.99, 9.44, 5.02], [1.79, 6.48, 5.02], [2.99, 11.28, 6.93], [1.79, 8.32, 6.94], [0.59, 6.37, 7.98], [4.19, 9.33, 7.97], [0.59, 8.22, 9.95], [4.18, 11.19, 9.96], [3.0, 9.19, 10.81], [1.78, 6.23, 10.8], [1.76, 6.24, 13.12], [3.01, 9.19, 13.11], [0.53, 8.25, 13.92], [4.18, 11.19, 13.95], [4.19, 9.33, 15.93], [0.59, 6.37, 15.94], [1.78, 8.32, 16.97], [2.99, 11.28, 16.98], [1.79, 6.48, 18.88], [2.98, 9.44, 18.88], [4.19, 11.39, 19.93], [0.59, 8.43, 19.92], [5.37, 8.43, 3.98], [8.97, 11.39, 3.98], [7.77, 9.44, 5.03], [6.57, 6.48, 5.03], [7.77, 11.28, 6.93], [6.56, 8.32, 6.93], [5.37, 6.36, 7.98], [8.96, 9.33, 7.97], [5.38, 8.23, 9.96], [8.95, 11.19, 9.96], [7.78, 9.19, 10.8], [6.55, 6.24, 10.8], [6.61, 6.19, 13.1], [7.78, 9.2, 13.11], [5.39, 8.22, 13.94], [8.96, 11.18, 13.96], [8.98, 9.34, 15.94], [5.38, 6.36, 15.93], [6.56, 8.32, 16.98], [7.77, 11.27, 17.0], [6.57, 6.48, 18.89], [7.77, 9.44, 18.89], [8.97, 11.39, 19.93], [5.37, 8.43, 19.93], [-1.79, 9.24, 11.04]], "top_of_the_easiest_route_A": [[-4.14, 10.6, 0.0], [-0.64, 7.63, 0.0], [0.64, 4.67, 0.0], [4.14, 1.71, 0.0], [0.64, 10.6, 0.0], [4.14, 7.63, 0.0], [5.42, 10.6, 0.0], [8.92, 7.63, 0.0], [-1.78, 11.53, 1.15], [-3.0, 8.57, 1.15], [-0.6, 9.53, 1.99], [-4.18, 6.57, 1.99], [-0.6, 9.53, 21.92], [-4.18, 6.57, 21.92], [-3.0, 8.57, 22.76], [-1.78, 11.53, 22.76], [3.0, 5.61, 1.15], [1.78, 2.65, 1.15], [4.18, 3.61, 1.99], [0.6, 0.65, 1.99], [4.18, 3.61, 21.92], [0.6, 0.65, 21.92], [1.78, 2.65, 22.76], [3.0, 5.61, 22.76], [3.0, 11.53, 1.15], [1.78, 8.57, 1.15], [4.18, 9.53, 1.99], [0.6, 6.57, 1.99], [4.18, 9.53, 21.92], [0.6, 6.57, 21.92], [1.78, 8.57, 22.76], [3.0, 11.53, 22.76], [7.78, 11.53, 1.15], [6.56, 8.57, 1.15], [8.95, 9.53, 1.99], [5.38, 6.57, 1.99], [8.95, 9.53, 21.92], [5.38, 6.57, 21.92], [6.56, 8.57, 22.76], [7.78, 11.53, 22.76], [-1.78, 7.5, 3.03], [-3.0, 10.46, 3.03], [-0.59, 7.4, 5.98], [-4.18, 10.36, 5.98], [-3.0, 10.28, 8.91], [-1.78, 7.3, 8.92], [-0.61, 7.14, 11.96], [-4.11, 10.19, 11.92], [-3.05, 10.25, 14.98], [-1.74, 7.28, 15.0], [-4.18, 10.37, 17.95], [-0.6, 7.4, 17.92], [-1.78, 7.5, 20.88], [-3.0, 10.46, 20.88], [3.0, 1.58, 3.03], [1.78, 4.54, 3.03], [4.19, 1.48, 5.98], [0.6, 4.44, 5.97], [1.8, 4.33, 8.94], [3.0, 1.39, 8.92], [4.12, 1.24, 11.95], [0.61, 4.21, 11.95], [1.82, 4.33, 14.95], [2.95, 1.33, 15.05], [0.6, 4.44, 17.94], [4.18, 1.46, 17.94], [3.0, 1.57, 20.88], [1.78, 4.53, 20.88], [3.0, 7.5, 3.03], [1.78, 10.46, 3.03], [4.19, 7.4, 5.97], [0.6, 10.36, 5.97], [1.78, 10.27, 8.92], [3.01, 7.31, 8.92], [4.16, 7.19, 11.94], [0.64, 10.12, 11.96], [1.78, 10.26, 14.99], [3.0, 7.33, 14.99], [0.59, 10.36, 17.93], [4.18, 7.39, 17.94], [3.0, 7.5, 20.88], [1.78, 10.45, 20.89], [7.78, 7.5, 3.03], [6.56, 10.46, 3.03], [8.97, 7.4, 5.97], [5.38, 10.37, 5.97], [6.57, 10.27, 8.92], [7.79, 7.31, 8.92], [8.93, 7.16, 11.96], [5.43, 10.12, 11.96], [6.57, 10.26, 14.99], [7.79, 7.31, 14.98], [5.38, 10.37, 17.93], [8.95, 7.39, 17.94], [7.78, 7.5, 20.88], [6.56, 10.46, 20.89], [-4.19, 8.43, 3.98], [-0.59, 11.39, 3.98], [-1.78, 9.44, 5.02], [-2.99, 6.48, 5.02], [-1.78, 11.28, 6.92], [-2.99, 8.32, 6.93], [-4.19, 6.38, 7.97], [-0.58, 9.33, 7.97], [-4.22, 8.24, 9.96], [-0.57, 11.22, 9.94], [-3.0, 6.24, 10.82], [-3.03, 6.25, 13.13], [-1.83, 9.13, 13.17], [-5.68, 9.07, 13.62], [-0.62, 11.18, 13.95], [-0.6, 9.33, 15.93], [-4.18, 6.39, 15.91], [-3.01, 8.33, 16.93], [-1.8, 11.27, 16.97], [-2.99, 6.49, 18.88], [-1.8, 9.44, 18.88], [-0.59, 11.38, 19.94], [-4.19, 8.42, 19.93], [0.59, 2.51, 3.98], [4.19, 5.47, 3.98], [3.0, 3.52, 5.02], [1.79, 0.56, 5.02], [2.99, 5.36, 6.93], [1.79, 2.41, 6.93], [0.6, 0.46, 7.96], [4.19, 3.42, 7.97], [0.62, 2.3, 9.96], [4.17, 5.25, 9.96], [2.98, 3.29, 10.92], [1.8, 0.32, 10.82], [1.78, 0.3, 13.12], [0.66, 2.32, 13.92], [4.21, 5.41, 13.92], [4.18, 3.36, 16.03], [0.57, 0.44, 15.94], [1.77, 2.4, 16.99], [3.0, 5.35, 16.96], [1.78, 0.55, 18.9], [2.99, 3.52, 18.89], [4.19, 5.47, 19.94], [0.59, 2.5, 19.93], [0.59, 8.43, 3.98], [4.19, 11.39, 3.98], [2.99, 9.44, 5.02], [1.79, 6.48, 5.02], [3.0, 11.29, 6.93], [1.79, 8.32, 6.93], [0.6, 6.36, 7.97], [4.19, 9.34, 7.96], [0.63, 8.21, 9.95], [4.18, 11.2, 9.96], [3.0, 9.2, 10.8], [1.8, 6.22, 10.8], [1.81, 6.2, 13.11], [3.02, 9.21, 13.11], [0.61, 8.22, 13.94], [4.21, 11.23, 13.96], [4.2, 9.34, 15.94], [0.61, 6.34, 15.93], [1.78, 8.32, 16.98], [2.98, 11.26, 17.0], [1.79, 6.48, 18.89], [2.99, 9.44, 18.89], [4.19, 11.39, 19.93], [0.59, 8.43, 19.93], [5.37, 8.43, 3.98], [8.97, 11.39, 3.98], [7.77, 9.44, 5.02], [6.57, 6.48, 5.02], [7.78, 11.28, 6.93], [6.57, 8.33, 6.92], [5.37, 6.38, 7.97], [8.98, 9.34, 7.98], [5.38, 8.25, 9.94], [8.96, 11.19, 9.96], [7.78, 9.19, 10.8], [6.56, 6.27, 10.79], [6.58, 6.25, 13.11], [7.8, 9.19, 13.11], [5.39, 8.24, 13.95], [8.95, 11.18, 13.94], [8.99, 9.33, 15.93], [5.37, 6.37, 15.95], [6.57, 8.33, 16.98], [7.78, 11.27, 16.98], [6.56, 6.48, 18.89], [7.77, 9.44, 18.89], [8.96, 11.39, 19.93], [5.37, 8.43, 19.93], [-1.79, 9.19, 10.82]]}, "run_times": ["search for forms and paths on the learned potential PET-MAD (191 atoms): 2,087 s on 16 vCPUs (AMD EPYC).", "r²SCAN relaxations of forms, paths and saddles in the DFT code, 21 runs (191 atoms): 14 to 125 s each on one H100.", "force constants on the learned potential PET-MAD, from which DFT's optimiser starts, 18 runs (191 atoms): 75 to 437 s each on 8 vCPUs (AMD EPYC, Intel Xeon).", "search for forms and paths on the learned potential PET-MAD, 12 runs (95 to 191 atoms): 2 to 230 s each on 8 vCPUs (AMD EPYC, Intel Xeon).", "r²SCAN single point, with a search for lower electronic states, in the DFT code, 14 runs (191 atoms): 31 to 50 s each on one H100.", "PBEsol stresses of the perfect crystal, for its lattice, in the DFT code (6 atoms): 76 s on 16 vCPUs (AMD EPYC).", "PBEsol single point, with a search for lower electronic states, in the DFT code, 4 runs (191 atoms): 20 to 21 s each on one H100.", "RPBE stresses of the perfect crystal, for its lattice, in the DFT code (6 atoms): 59 s on 16 vCPUs (AMD EPYC).", "RPBE single point, with a search for lower electronic states, in the DFT code, 4 runs (191 atoms): 21 to 32 s each on one H100.", "r²SCAN single point, with a search for lower electronic states, in the DFT code (192 atoms): 27 s on one H200.", "PBEsol single point, with a search for lower electronic states, in the DFT code (192 atoms): 19 s on one H200.", "RPBE single point, with a search for lower electronic states, in the DFT code (192 atoms): 24 s on one H200.", "r²SCAN relaxations of forms, paths and saddles in the DFT code, 8 runs (95 atoms): 200 to 841 s each on 8 vCPUs (AMD EPYC 9755).", "r²SCAN single point, with a search for lower electronic states, in the DFT code, 11 runs (95 to 96 atoms): 278 to 570 s each on 8 vCPUs (AMD EPYC, AMD EPYC 9755).", "PBEsol single point, with a search for lower electronic states, in the DFT code, 4 runs (95 to 96 atoms): 115 to 249 s each on 8 vCPUs (AMD EPYC, AMD EPYC 9755).", "RPBE single point, with a search for lower electronic states, in the DFT code, 4 runs (95 to 96 atoms): 99 to 169 s each on 8 vCPUs (AMD EPYC, AMD EPYC 9755)."]}